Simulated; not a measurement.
{"formula": "Li2CO3", "space_group": "P6_3/mcm", "property": "Bader charges", "method": {"name": "r²SCAN, with Bader's analysis of the density", "program": "our DFT code", "known_error": "In our tests on over 100 crystals, our DFT code's and VASP's mean charges of an element differed by 0.01 e in the median, and by about 0.3 e at most, in perchlorates, where our DFT code's match a calculation with all the electrons."}, "notes": ["A Bader charge is not an oxidation state: in a salt it's usually smaller, and in an alloy it also counts how the atoms share the space.", "Our own script averages the atoms' charges, and gives any maximum of the density on a bond between two like atoms of a non-metal or metalloid to those atoms.", "The remaining notes are on the crystal's structure and ground state.", "A real form can lie above another if it is made at high pressure or temperature. DFT can also misrank two forms, as r²SCAN puts rutile above anatase, and hcp Co above bcc.", "The gap in r²SCAN is typically 20 to 30% too narrow, by our tests."], "caution": "The crystal's structure or ground state is in some doubt; see the notes after the results.", "structure": {"cell": {"a": 4.587, "c": 5.296}, "sites": [["Li", "4d", "1/3", "2/3", 0], ["C", "2a", 0, 0, 0.25], ["O", "6g", 0.2813, 0, 0.25]], "relaxed_in": "r²SCAN", "starting_structure": "a calculated one from the Materials Project"}, "values": {"mean_charges_e": {"Li": 0.91, "C": 2.34, "O": -1.39}, "mean_basin_volumes_Å3": {"Li": 3.0, "C": 2.6, "O": 13.2}}, "ground_state": {"method": "r²SCAN", "program": "our DFT code", "energy_above_hull_meV_per_atom": 47, "magnetic_order": "none"}, "notes_on_the_results": {"notes": ["The remaining notes are on the crystal's structure and ground state.", "The crystal lies 47 meV per atom above another structure of this formula, a measured one (COD 9009642) in space group C2/c."]}, "run_times": {"this_property": ["Our DFT code, r²SCAN single point with Bader charges (12 atoms, 448 k-points): 8 s on 4 vCPUs (AMD EPYC)."]}}